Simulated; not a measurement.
{"formula": "V2Ru3Ge", "space_group": "Cmmm", "property": "relaxed structure and formation energy", "method": {"name": "r²SCAN", "program": "dft", "known_error": "On magnetic metals in our tests, it missed measured formation enthalpies by 0.08 eV per atom and volumes by 2% on average. Its competing phases and elements may have used any of our builds. Put on one zero, their energies agreed within 0.13 meV per atom in nine of ten, but about one magnetic run in fifty ended in another state."}, "notes": ["A learned potential took the relaxation's first steps, and DFT finished it. No distortion of lower symmetry was looked for, except any that an order of spins or orbitals brings, so the crystal may be unstable against one.", "The hull is built from a list of measured and predicted phases of these elements, in the same method. Most of those were relaxed by a learned potential and then loosely by DFT, which in a few left the potential's cell as it was.", "In our tests the cohesive energies of 22 transition metals missed by 0.4 eV per atom on average, and a compound carries its elements' errors in proportion.", "The states at the Fermi level are averaged over about 0.1 eV.", "A label such as V1 counts that element's sites, in the structure's order.", "The formation energy is relative to bcc V, hcp Ru and diamond Ge.", "Our list of phases has no other structure of this formula, so none was compared.", "r²SCAN can give a metal moments that are too large, or that the real one lacks, and can choose the wrong order."], "caution": "Some of these results are doubtful; see the notes after them.", "structure": {"cell": {"a": 4.213, "b": 12.675, "c": 6.031}, "sites": [["V", "2a", 0, 0, 0], ["V", "2d", 0, 0, 0.5], ["V", "4i", 0, 0.3326, 0], ["Ru", "4l", 0, 0.5, 0.2482], ["Ru", "8n", 0, 0.1679, 0.2541], ["Ge", "4j", 0, 0.3393, 0.5]], "relaxed_in": "r²SCAN", "before_relaxation": {"source": "a calculated one from the Alexandria database", "space_group": "Cmmm", "cell": {"a": 4.25, "b": 12.757, "c": 6.054}, "sites": [["V", "2a", 0, 0, 0], ["V", "2d", 0, 0, 0.5], ["V", "4i", 0, 0.3337, 0], ["Ru", "4l", 0, 0.5, 0.2503], ["Ru", "8n", 0, 0.168, 0.2556], ["Ge", "4j", 0, 0.3384, 0.5]]}}, "values": {"formation_energy_eV_per_atom": -0.357, "energy_above_hull_meV_per_atom": 32, "cohesive_energy_eV_per_atom": 5.71, "band_gap_eV": 0.0, "states_at_fermi_level_per_eV_per_atom": 0.47, "unenhanced_sommerfeld_coefficient_mJ_per_K2_per_mol_of_atoms": 1.1, "density_g_per_cm3": 9.85, "volume_Å3_per_atom": 13.42, "magnetic_order": "ferrimagnetic", "kind_of_order_is_decided_in_this_method": false, "net_moment_μB_per_formula_unit": 0.69, "dimensions_of_bonding": 3, "is_polar": false, "nearest_neighbours_Å": {"Ru–Ge": 2.54, "V–Ru": 2.58}, "neighbours": {"V1": "8 Ru (4 at 2.58 and 4 at 2.62 Å) and 6 V (4 at 2.99 and 2 at 3.02 Å)", "V2": "8 Ru (4 at 2.59 and 4 at 2.60 Å), 4 Ge at 2.93 Å and 2 V at 3.02 Å", "V3": "8 Ru (2 at 2.59, 2 at 2.60 and 4 at 2.61 Å), 4 V (2 at 2.97 and 2 at 2.99 Å) and 2 Ge at 3.02 Å", "Ru1": "2 Ge at 2.54 Å, 6 V (2 at 2.58 and 4 at 2.60 Å) and 6 Ru (5 at 2.99 and 1 at 3.04 Å)", "Ru2": "3 Ge (2 at 2.58 and 1 at 2.63 Å), 5 V (2 at 2.59, 2 at 2.61 and 1 at 2.62 Å) and 6 Ru at 2.96 to 3.07 Å", "Ge": "8 Ru (2 at 2.54, 4 at 2.58 and 2 at 2.63 Å) and 4 V (2 at 2.93 and 2 at 3.02 Å)"}, "shortest_distances_of_other_pairs_Å": {"Ge–Ge": 3.09}, "lowest_mixture_of_other_formulas": [{"formula": "Ru2VGe", "space_group": "Fm-3m", "share_of_atoms": 0.667, "formation_energy_eV_per_atom": -0.42, "structure_is_from": "the Materials Project"}, {"formula": "V5Ru3", "space_group": "Cmmm", "share_of_atoms": 0.167, "formation_energy_eV_per_atom": -0.367, "structure_is_from": "Alexandria"}, {"formula": "V3Ru5", "space_group": "Pbam", "share_of_atoms": 0.167, "formation_energy_eV_per_atom": -0.29, "structure_is_by_analogy": true}], "energy_above_that_mixture_meV_per_atom": 32}, "notes_on_the_results": {"notes": ["The magnetic order is undecided, since the lowest states are too close to rank with confidence."]}, "run_times": {"relaxation_and_ground_state": ["The learned potential PET-OMat, first guess at the structure, which DFT may not use (12 atoms): 10 s on 4 vCPUs (AMD EPYC).", "r²SCAN single point, 6 runs (12 atoms): from 12 s (192 k-points, light settings) to 41 s (192 k-points, spin-polarised, light settings) on 4 vCPUs (AMD EPYC), summing to 2.3 min.", "r²SCAN single point, 11 runs (spin-polarised): from 18 s (12 atoms, 540 k-points) to 35 s (24 atoms, 270 k-points) on 16 vCPUs (AMD EPYC), summing to 5.1 min.", "r²SCAN relaxation, 3 runs (spin-polarised): from 17 s (12 atoms, 216 k-points, 5 steps) to 33 s (24 atoms, 150 k-points, 6 steps) on 16 vCPUs (AMD EPYC), summing to 69 s.", "r²SCAN single point (12 atoms, 192 k-points, spin-polarised, light settings): 85 s on 4 vCPUs (AMD EPYC).", "r²SCAN single point, 8 runs (spin-polarised, light settings): from 75 s (12 atoms, 192 k-points) to 9.4 min (24 atoms, 96 k-points) on 16 vCPUs (AMD EPYC), summing to 36 min.", "r²SCAN single point, with its SCF unconverged (12 atoms, 192 k-points, spin-polarised, light settings): 7.5 min on 4 vCPUs (AMD EPYC).", "r²SCAN relaxation, with its SCF unconverged (24 atoms, 120 k-points, spin-polarised): 2.4 min on 16 vCPUs (AMD EPYC).", "r²SCAN relaxation (24 atoms, 120 k-points, spin-polarised, 7 steps): 14 min on 32 vCPUs (AMD EPYC).", "r²SCAN single point with band energies (12 atoms, 540 k-points, bands at 220 k-points, spin-polarised): 33 s on 16 vCPUs (AMD EPYC).", "Together these used 20 vCPU-hours."]}}